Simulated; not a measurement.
{"formula": "CsCaTiCl6", "space_group": "C2", "property": "electric field gradients and quadrupole couplings", "method": {"name": "r²SCAN+U+rVV10 (U = 1.4 eV on Ti)", "program": "dft", "known_error": "In our tests on 74 crystals, none a known magnet or with a U, 83 quadrupole couplings lay typically 10% from the measured ones, but small ones can be far off, and in four salts with nearly degenerate d orbitals Fe's Mössbauer splittings were mostly 1.6 to 3 times too large."}, "notes": ["The gradients are for atoms at rest. Vzz is the tensor's principal value of largest size. A coupling is the size of eQVzz/h, for the isotope's tabulated quadrupole moment Q (Stone, IAEA, INDC(NDS)-0833, 2021). A site's number counts its element's sites in the structure's order.", "The gradients are those of the magnetic state, whose order, uneven filling of the orbitals or slight distortion can give a site a gradient or an asymmetry that the structure's symmetry forbids. Where it makes a site's atoms differ, the largest is given. An NQR line leaves out the hyperfine field of that order, which would split it.", "The remaining notes are on the crystal's structure and ground state.", "The crystal's structure is within 0.1 Å of space group P312.", "In our tests on five chlorides and bromides, the gap in r²SCAN with a U was up to 1.5 eV too narrow.", "r²SCAN+U+rVV10 can choose the wrong magnetic order, or give one to a crystal that really has none.", "A U can give moments to a compound with one d electron that really has none, as it does the metal SrVO₃, and VO₂, whose ions really pair.", "With a U, an order of the d orbitals can distort a crystal far more than it really does."], "caution": "The crystal's structure or ground state is in some doubt; see the notes after the results.", "structure": {"cell": {"a": 6.774, "b": 11.6, "c": 7.604, "beta": 90.42}, "sites": [["Cs", "2a", 0, 0, 0], ["Ca", "2b", 0, 0.6684, 0.5], ["Ti", "2b", 0, 0.3325, 0.5], ["Cl", "4c", 0.1337, 0.4854, 0.6885], ["Cl", "4c", 0.163, 0.1932, 0.6902], ["Cl", "4c", 0.2068, 0.8252, 0.6894]], "relaxed_in": "r²SCAN+U+rVV10 (U = 1.4 eV on Ti)", "starting_structure": "a calculated one from the Alexandria database"}, "values": {"sites": {"Cs": {"Vzz_1e21_V_per_m2": -6.09, "asymmetry": 0.07, "isotope": "133Cs", "quadrupole_coupling_size_MHz": 0.505, "highest_NQR_line_MHz": 0.108}, "Ca": {"Vzz_1e21_V_per_m2": 0.99, "asymmetry": 0.18, "isotope": "43Ca", "quadrupole_coupling_size_MHz": 0.976, "highest_NQR_line_MHz": 0.208}, "Ti": {"Vzz_1e21_V_per_m2": 8.73, "asymmetry": 0.06, "isotope": "49Ti", "quadrupole_coupling_size_MHz": 52.2, "highest_NQR_line_MHz": 11.2}, "Cl1": {"Vzz_1e21_V_per_m2": 7.02, "asymmetry": 0.64, "Vzz_axis": "towards a neighbouring Ti", "isotope": "35Cl", "quadrupole_coupling_size_MHz": 13.9, "highest_NQR_line_MHz": 7.4}, "Cl2": {"Vzz_1e21_V_per_m2": 6.75, "asymmetry": 0.38, "Vzz_axis": "towards a neighbouring Ti", "isotope": "35Cl", "quadrupole_coupling_size_MHz": 13.3, "highest_NQR_line_MHz": 6.82}, "Cl3": {"Vzz_1e21_V_per_m2": 6.78, "asymmetry": 0.6, "Vzz_axis": "towards a neighbouring Ti", "isotope": "35Cl", "quadrupole_coupling_size_MHz": 13.4, "highest_NQR_line_MHz": 7.09}}}, "ground_state": {"method": "r²SCAN+U+rVV10", "program": "dft", "energy_above_hull_meV_per_atom": 51, "magnetic_order": "ferromagnetic", "kind_of_order_is_decided_in_this_method": false}, "notes_on_the_results": {"notes": ["By Löwdin's projections, Cl1's p orbital along the axis of Vzz holds 1.76 electrons, and the two across it 1.87 each on average; Cl2's p orbital along the axis of Vzz holds 1.76 electrons, and the two across it 1.87 each on average; Cl3's p orbital along the axis of Vzz holds 1.76 electrons, and the two across it 1.88 each on average. These counts move charge from anions to cations, so they compare only between sites with like neighbours, and to about 0.03 electron. In our tests an imbalance of under 0.2 electron followed the gradient poorly.", "The remaining notes are on the crystal's structure and ground state.", "The crystal's relaxation began in space group P312 with 9 atoms in the primitive cell, and didn't keep that symmetry.", "The magnetic order is undecided, since the lowest states are too close to rank with confidence.", "The electrons with a U may settle in several states, and this is the lowest that a search found in this cell."]}, "run_times": {"this_property": ["r²SCAN+U+rVV10 single point with electric field gradients (9 atoms, 144 k-points, spin-polarised): 47 s on 16 vCPUs (Intel Xeon).", "r²SCAN+U+rVV10 single point (9 atoms, 144 k-points, spin-polarised): 38 s on 16 vCPUs (Intel Xeon).", "Together these used 23 vCPU-minutes."]}}